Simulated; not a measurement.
{"film": "amorphous In–Ga–Zn oxide (In:Ga:Zn = 1:2:1)", "defect": "one added F", "series": "Added F atoms in amorphous In–Ga–Zn oxide (In:Ga:Zn = 1:2:1), from site to site", "method": "Plane-wave PAW DFT in our DFT code, at the one k-point (¼, ¼, ¼) and at the film's own fixed lattice. r²SCAN found the structures, with the middle of a smooth cutoff at 330 eV in the searches and then at 540 eV. HSE06, DD-PBE0 and HISS are single points at those structures, at 510 eV. DD-PBE0 has 1/ε∞ = 0.287 of exact exchange, by the film's calculated ε∞, and HISS is a double range-separated hybrid. An even number of electrons was relaxed without spin, and then tested for a lower magnetic state in r²SCAN, but not in the hybrids. \"HSE06, relaxed\" is no single point, but has each structure converged again in HSE06. At each charge DFT relaxed starting structures about the site. Where a first round of those gave a form of the wanted sort, with an even number of electrons, a learned potential proposed more. The lowest form of that sort was taken, which needn't be the lowest in the cell. Where hops were searched, it then settled, step by step, into any lower minimum that it reaches with its charge kept, either over less than 0.2 eV or, if that minimum is no hop away, by a way no higher than its lowest hop. The film wasn't annealed about it. Only the ion F⁻ was searched, between the film's atoms or in the place of an O that it pushes out. The first starts lay within about 3.5 Å of the chosen O, and were followed wherever they relaxed to. A formation energy has the Fermi level at the same method's conduction edge, counts F from ½F₂ at rest, and has Kumagai and Oba's correction for a charge's images. The edges are from a 2×2×2 mesh through Γ. Electrons that spread over more than a quarter of the atoms are the band's, and give no value. Atoms' charges and spins, lengths and harmonic wavenumbers are r²SCAN's, the last with all but the defect's own atoms held. A free energy adds the ideal gases, those atoms' modes and an O₂'s spin states, less the chosen O's three modes for each O of the film that those atoms include or replace, and no other change in the film's vibrations or edges. To see whether the glass itself had relaxed, each of r²SCAN's forms was undone and relaxed, which can miss a gain. A form one hop away wasn't, and may include one. It's the end of a hop that was recorded, and others may end lower. In, Ga and Zn count as bonded to O, F or N within 2.65, 2.35 and 2.5 Å, and to Cl within 0.35 more. Two anions are bonded within 2.1 Å, or 2.3 with Cl. A metal's count of O leaves out an added O₂. Its bond to O is broken or made if it passes that length by 0.15 Å on both sides. Coordinates are in Å from the middle of the defect's anions, or from the O that has most of a lone hole, as are a form's distances to the chosen site and to other forms. The film's change leaves out any atom that is added or taken out, with its bonds.", "film's_making": "The film is modelled by 8 cubic, periodic and stoichiometric cells of 171 atoms, with no surface and no hydrogen of their own. A learned potential cooled each from a melt, at 10 K/ps from 1,900 to 700 K, at no pressure. r²SCAN relaxed the cells to zero pressure, though a cube keeps a shear stress of about 1 GPa, and aged them: it put a vacancy (neutral, and +2) or a proton at each O, or a hydride beside each metal atom, relaxed, undid that and relaxed again, and kept any form that was over 0.04 eV lower with no O–O or metal–metal bond. A wider search can still find lower ones. A sputtered or ALD film isn't made so, and its structure may differ.", "known_errors": "At 30 sites of ten such defects in three compositions, r²SCAN's search was repeated with up to twice the starts and other random shakes. Of their 55 forms, 51 kept their energy within 0.05 eV. The other four differed by 0.3 to 0.5 eV (20 to 35% of r²SCAN's mean gap), two each way, so a search can miss a lower form. In cells four times as large, relaxed again in r²SCAN at the lower cutoff and with no new search, 55 formation energies moved by 0.13 eV, and 39 levels by 0.12 (root mean squares; both about 9% of that gap). Those of charged added O, of two holes and of two trapped electrons moved by up to 0.5. At the same structures, 16 r²SCAN levels differed in VASP by 0.04 eV, and 47 formation energies by 0.08 (root mean squares; 3 and 6% of that gap).", "lab_check": "No energy or level of this defect in an amorphous film was compared with a measurement, so those and their trends with composition are unchecked. In crystals, the enthalpies of making ZnF₂ and GaF₃ from their metals' oxides and F₂, with O₂ given off, were compared with measured ones, at 298 K and with r²SCAN's harmonic modes. HSE06's were 2.5% off (0.05 eV for each F; a root mean square), within our bar of 0.2 eV, r²SCAN's and DD-PBE0's 3%, and HISS's 6%. HSE06's gap of amorphous InGaZnO₄ is 21% under measured ones, and DD-PBE0's and HISS's are 8 to 9% over.", "cell": {"atoms": "In18 Ga36 Zn18 O99", "side_Å": 12.83, "film's_density_g/cm³": 5.66}, "site": "cell 3, site 150, an O that was chosen at random, apart from its cell's others", "cell's_gap_eV": {"r²SCAN": 1.67, "HSE06": 2.81, "DD-PBE0": 3.88, "HISS": 3.77, "HSE06, relaxed": 2.84}, "calculated_static_permittivity_in_the_correction": 12.2, "charges": [{"charge": "−1", "starting_structures": "54", "it_is": "a fluoride ion", "its_anions": [{"atom": "F", "its_metals_(and_how_many_O_each_has)": "Zn at 1.97 Å (3 O), Ga at 1.99 Å (4 O), Zn at 2.10 Å (4 O)", "Bader_charge_e": -0.79}], "from_the_chosen_site_Å": 5.86, "film's_change": {"furthest_move": "O by 0.59 Å", "move_over_0.5_Å": "1 O", "bonds_broken": "1 Zn–O"}, "atoms_within_3.5_Å_xyz": "F 0.00 0.00 0.00; Zn 1.83 0.57 -0.49; Ga -1.40 -0.10 -1.41; Zn 0.37 -0.90 1.86; O -2.36 1.01 -0.24; O -0.42 1.25 -2.24; O 2.34 -0.45 1.11; O 0.58 -2.47 0.76; O -0.96 -1.78 -1.98; O -0.24 0.43 3.04; O 2.31 2.33 0.10; O 2.29 0.44 -2.34; In -1.43 2.81 -1.16; O -0.36 3.39 0.50", "its_own_atoms'_wavenumbers_cm⁻¹": [442, 340, 189], "formation_energy_eV": {"r²SCAN": -3.19, "HSE06": -3.19, "DD-PBE0": -3.72, "HISS": -3.91, "HSE06, relaxed": -3.22}, "of_which_the_images'_correction_in_r²SCAN_eV": 0.12, "to_add_for_a_free_energy_eV": {"against": "1 bar of F₂", "100 °C": 0.34, "250 °C": 0.46}}], "notes": ["At charge −1, this is the form into which it settled while its hops were searched, 0.05 eV under the first search's lowest in r²SCAN."], "note_on_the_runs": "A run of rough relaxations has up to four, with the time of all and the steps of the longest.", "run_times": ["rough r²SCAN relaxations of a search, in our DFT code, 17 runs (171 to 172 atoms): 87 to 2,102 s each on 4 vCPUs (AMD EPYC, Intel Xeon).", "relaxations with a learned potential, and not DFT (172 atoms): 6 s on one shared H100.", "r²SCAN relaxation and single point, in our DFT code, 2 runs (172 atoms): 190 to 438 s each on 8 vCPUs (AMD EPYC, Intel Xeon).", "single points in HSE06, DD-PBE0, HISS, with the search for lower states, in our DFT code (172 atoms): 58 s on one H100.", "HSE06 relaxation and single point, in our DFT code (172 atoms): 41 s on one H100.", "r²SCAN force constants by finite differences, in our DFT code, 3 runs (171 to 172 atoms): 285 to 365 s each on 8 vCPUs (AMD EPYC, Intel Xeon).", "the molecule F₂ in each method, with its modes, in our DFT code (2 atoms): 127 s on 8 vCPUs (AMD EPYC).", "single points in HSE06, DD-PBE0, HISS, with the search for lower states, in our DFT code (172 atoms): 640 s on 16 vCPUs (AMD EPYC).", "HSE06 relaxation and single point, in our DFT code (172 atoms): 746 s on 16 vCPUs (Intel Xeon).", "rough r²SCAN relaxations of a search, in our DFT code (171 atoms): 50 s on 8 vCPUs (AMD EPYC).", "r²SCAN relaxation and single point, in our DFT code (171 atoms): 15 s on one H200.", "single points in HSE06, DD-PBE0, HISS, with the search for lower states, in our DFT code (171 atoms): 42 s on one H200.", "HSE06 relaxation and single point, in our DFT code (171 atoms): 29 s on one H200.", "single points in r²SCAN, HSE06, DD-PBE0, HISS, with the search for lower states, in our DFT code (171 atoms): 118 s on one H200.", "single points in HSE06, with the search for lower states, in our DFT code (171 atoms): 37 s on one H200."]}